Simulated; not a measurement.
{"formula": "LaAl2Ge2", "space_group": "P-3m1", "property": "vacancy", "of": {"defect": "Ge vacancy", "ends_as": "Al on Ge's site beside a vacancy of Al", "charge": 0}, "method": {"name": "r²SCAN supercell, relaxed in a fixed cell", "program": "dft", "known_error": "In 25 pure metals the vacancy's energy was 0.3 eV from the measured one on average and up to 1.1 eV off; no alloy or metallic compound was checked, and of magnetic compounds only two oxides, whose O vacancies were 0.3 and 0.9 eV too high."}, "notes": ["It is in a supercell of 50 atoms that repeats every 10.3 Å.", "Its cell was run without spin, so no moment was looked for.", "In the compound the chemical potential of Ge is at most its element's, and wherever it is lower, the vacancy costs less by as much."], "values": {"formation_energy_with_its_atom_put_in_its_element_eV": 1.71, "the_same_with_no_atom_moved_eV": 2.64, "element_as": "Ge (space group Fd-3m)", "change_of_net_moment_muB": null}, "structure": {"cell": {"a": 4.285, "c": 7.07}, "sites": [["La", "1a", 0, 0, 0], ["Al", "2d", "1/3", "2/3", 0.3644], ["Ge", "2d", "1/3", "2/3", 0.7271]], "relaxed_in": "r²SCAN", "starting_structure": "a measured one from the Crystallography Open Database"}, "ground_state": {"method": "r²SCAN", "program": "dft", "energy_above_hull_meV_per_atom": 0, "magnetic_order": "none"}, "notes_on_the_results": {"notes": ["Relaxing moves the nearest atoms: 4 Al by up to 2.27 Å inwards. One Al atom moves into the empty site and leaves its own, so the defect is an antisite beside a vacancy of Al. The distances that shorten by 0.4 Å or more, to under 3.6 Å, are 2 Al–La from 3.57 to 3.09 Å, 1 Al–La from 5.58 to 3.30 Å, 1 Al–Al from 3.13 to 2.58 Å and 2 Al–Al from 4.29 to 2.59 Å.", "A learned potential (PET-OMat) gave DFT its first guess. It also pushed the atoms around this vacancy to look for other minima, and the lowest that it reached in that way led DFT to a higher form. Also relaxed: the same site from a pushed guess, 0.40 eV higher (its largest move is Al's 0.82 Å and its shortest new contact is Al–Al at 2.89 Å). That comparison is only on the relaxation's coarser k-points."]}, "run_times": {"this_property": ["The learned potential PET-OMat, relaxations of a supercell with a vacancy (49 atoms, 1 defect position): 22 s on 16 vCPUs (Intel Xeon).", "r²SCAN relaxation in a fixed cell, 4 runs (18 k-points): from 45 s (50 atoms, 4 steps) to 2.3 min (49 atoms, 15 steps) on 16 vCPUs (AMD EPYC), summing to 5.5 min.", "r²SCAN single point, 3 runs: from 18 s (5 atoms, 1,440 k-points) to 3.7 min (49 atoms, 144 k-points) on 16 vCPUs (AMD EPYC), summing to 4.5 min.", "r²SCAN single point (5 atoms, 180 k-points): 9 s on 4 vCPUs (AMD EPYC).", "Together these used 2.8 vCPU-hours.", "Its runs, timed or not, include those on the perfect crystal, but not any shared ones behind its element's energy."]}}